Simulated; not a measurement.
{"material": "amorphous SiO₂/largely crystalline HfO₂ with an oxide layer of 50% B and 50% La", "family": "dipole layers between amorphous silica and largely crystalline hafnia", "design": {"dopant": "B", "codopant": "La", "share": 50}, "added_cations_1e14_per_cm2": {"B": 3.63, "La": 3.63}, "method": "Learned potentials made this structure. NEP89 quenched the two films, and PET-MAD relaxed them, and then, with every mass set to 25 u, melted the middle of the stack at 5000 K, held it at 3200 K for 4.5 ps, cooled it to 1400 K in 9 ps and then to 100 K, and relaxed it. r²SCAN at 500 eV (PAW, Γ point, dipole correction) then relaxed it for up to 12 steps, towards 0.12 eV/Å. Atoms tagged 0 stayed where the potentials put them, and those tagged 2 moved as one body. The undoped stacks' and crystalline oxides' values were calculated beforehand in the DFT code, with the same PAW files. A threshold shift is the vacuum step of a blank, which is the same stack with a layer of HfO₂, less this stack's.", "check_against_measurements": "This method missed its check: for six elements, differences between mean shifts were 0.32 V off, where 0.25 was allowed and predicting no change gives 0.44. That supports a large change's direction, and not its size. The other quantities are unchecked.", "limits": "There is no silicon channel, gate metal or fixed charge, and the layer was put at the interface by hand. The potentials have no explicit long-range electrostatics. PET-MAD's energies favour large dipoles more than r²SCAN's do, so it probably exaggerates differences between layers. The slab's free faces can set its gap. The melt's height is fixed by an assumed volume for each oxide, which the added thickness mostly repeats.", "note": "This is one small glass. Its step scatters from glass to glass by 0.6 to 1.2 V, depending on the layer, so only the mean of many is a prediction. A state's shares are as the DFT code divides it among the atoms, and another division would give other shares.", "zero_of_the_shifts": "The blank only adds HfO₂ to HfO₂, which should shift nothing, yet its vacuum step lies 0.26 ± 0.05 V from that of the stack with no layer, for an unknown cause. So the zero of these shifts is unsure by about that much, and those from the blank were mostly more negative than the measured ones.", "threshold_shift_of_all_cells_V": {"mean": -0.439, "standard_error": 0.071, "cells": 127, "mean_from_the_stack_with_no_layer": -0.179}, "r2SCAN": {"vacuum_step_hafnia_less_silica_eV": -1.964, "slab_gap_eV": 4.045, "highest_filled_state_shares": {"O": 0.93, "Si": 0.01, "Hf": 0.01, "La": 0.05, "B": 0.01}, "lowest_empty_state_shares": {"O": 0.39, "Si": 0.0, "Hf": 0.61, "La": 0.0, "B": 0.0}, "threshold_shift_V": 0.957, "largest_force_left_eV_per_angstrom": 0.062, "dopants": {"B": {"effective_coordination_number": 3.13, "oxygen_bond_angstrom": 1.397, "share_of_its_oxygens_on_Si": 0.5, "share_of_its_oxygens_on_Hf": 0.33}, "La": {"effective_coordination_number": 4.61, "oxygen_bond_angstrom": 2.392, "share_of_its_oxygens_on_Si": 0.18, "share_of_its_oxygens_on_Hf": 0.71}}, "Si_O_Si_bridges": 42, "oxygens_on_one_Si": 12, "O_O_bonds": 0}, "structure_from_the_learned_potentials": {"cell_angstrom": [10.5, 10.5, 29.0], "elements": "O Si O Si O O O O O O Si O Si O O O O Si O Si O O O Si O O Si O O O O Si Si Si O O Si O Si O O O O O O O Si Si Si O Si O Si Si O Si O O O O Si O Si Si O O O O O O Si O O Hf O O Hf Hf Hf Hf O Hf O O Hf O Hf Hf Hf Hf O Hf O O O Hf O O Hf Hf O O O O O O O O O O O Hf Hf O O O O O Hf O Hf Hf O Hf Hf O O O Hf O O O O O O O Hf O O O O O O O O O O La La O O B O La B O O O O O B La B O", "tags": "01110011101001001010010001100110000011100011000111010000011110111111101121121222211212222111122112211222212212121121222121121112222112111112121111111111111111111111", "positions_angstrom": [[3.092, 1.121, 7.5], [3.506, 8.208, 14.588], [5.289, 5.888, 9.734], [5.904, 9.062, 10.715], [2.183, 6.984, 5.709], [3.866, 6.94, 7.75], [4.32, 8.84, 10.374], [0.067, 6.24, 10.416], [6.689, 2.189, 12.331], [9.058, 6.115, 8.418], [2.786, 9.393, 10.381], [5.565, 9.463, 7.342], [1.804, 0.98, 8.466], [9.354, 3.962, 10.076], [3.583, 2.873, 5.686], [0.832, 9.074, 6.348], [1.899, 2.013, 9.704], [8.568, 6.41, 6.908], [2.112, 9.994, 9.049], [7.041, 9.083, 7.904], [3.903, 4.361, 7.983], [9.22, 5.407, 14.814], [1.005, 6.893, 8.021], [4.42, 4.039, 6.469], [9.868, 6.897, 6.019], [6.517, 8.242, 11.963], [7.364, 0.934, 11.572], [9.535, 0.22, 5.34], [8.294, 2.97, 7.969], [2.739, 0.176, 11.438], [1.81, 8.099, 10.562], [8.001, 0.454, 5.872], [0.483, 0.132, 6.074], [3.167, 1.306, 5.895], [6.786, 10.088, 5.134], [8.024, 4.979, 6.285], [1.365, 6.812, 9.634], [7.758, 5.896, 10.676], [1.947, 3.898, 13.226], [7.524, 7.674, 7.15], [7.779, 2.079, 5.694], [0.487, 0.898, 7.521], [6.912, 8.757, 9.46], [0.501, 4.628, 13.118], [7.997, 10.326, 7.402], [5.934, 3.531, 6.676], [3.774, 6.914, 6.105], [8.179, 2.963, 9.568], [5.278, 2.976, 12.229], [3.265, 0.576, 17.694], [7.532, 3.424, 6.618], [5.682, 4.55, 11.972], [3.947, 5.738, 8.856], [5.308, 9.598, 5.745], [4.627, 8.132, 5.394], [0.841, 7.464, 6.497], [4.285, 0.281, 5.328], [8.267, 1.544, 10.334], [6.08, 0.149, 10.964], [4.034, 7.025, 13.631], [2.713, 1.807, 11.112], [4.343, 5.45, 5.641], [9.182, 5.572, 9.924], [6.373, 5.046, 10.585], [6.724, 3.652, 9.829], [4.509, 9.413, 14.966], [4.224, 2.417, 11.084], [2.618, 5.788, 9.763], [10.237, 9.136, 13.698], [1.712, 0.873, 5.263], [10.196, 5.916, 13.645], [1.873, 2.576, 12.266], [3.665, 3.162, 21.859], [6.626, 5.116, 18.215], [4.459, 2.689, 15.915], [8.865, 8.408, 23.813], [1.309, 7.372, 16.763], [10.162, 3.157, 23.442], [2.251, 8.41, 22.341], [4.914, 3.158, 23.443], [6.386, 10.158, 22.051], [8.882, 3.274, 19.662], [7.987, 1.442, 20.104], [8.914, 6.657, 21.856], [1.401, 1.414, 18.034], [8.865, 1.41, 23.813], [10.162, 6.657, 23.441], [10.163, 10.157, 23.442], [7.499, 1.408, 22.338], [8.602, 6.703, 16.112], [2.533, 8.519, 20.32], [3.798, 2.972, 19.722], [7.42, 9.897, 17.921], [8.914, 10.157, 21.856], [3.616, 8.411, 23.817], [8.214, 8.458, 13.01], [0.032, 2.865, 18.612], [3.616, 4.914, 23.818], [2.25, 4.911, 22.342], [3.614, 6.915, 19.725], [8.319, 6.446, 18.112], [0.806, 4.908, 23.864], [3.616, 1.411, 23.816], [8.866, 4.909, 23.814], [1.137, 6.66, 22.053], [2.496, 3.175, 18.126], [8.916, 3.158, 21.855], [6.059, 8.407, 23.862], [2.098, 8.988, 14.098], [6.387, 3.157, 22.053], [10.266, 5.062, 19.889], [4.913, 10.157, 23.443], [3.633, 10.261, 19.616], [7.69, 8.291, 20.268], [6.058, 1.408, 23.864], [7.672, 4.981, 20.166], [1.136, 3.158, 22.054], [1.137, 10.16, 22.053], [7.5, 4.908, 22.338], [9.301, 6.819, 12.665], [2.249, 1.409, 22.342], [9.099, 6.724, 19.858], [0.929, 1.086, 16.158], [7.499, 8.408, 22.338], [8.439, 10.023, 19.576], [2.713, 4.866, 20.176], [5.232, 3.708, 18.627], [3.665, 10.159, 21.858], [4.913, 6.657, 23.442], [6.386, 6.657, 22.051], [3.665, 6.661, 21.858], [2.248, 6.503, 18.341], [4.938, 1.264, 19.753], [0.808, 8.408, 23.866], [2.445, 3.359, 14.687], [2.276, 1.364, 20.115], [1.214, 4.693, 18.546], [4.37, 4.909, 14.745], [3.18, 7.52, 16.028], [0.808, 1.407, 23.866], [0.312, 5.651, 17.02], [6.058, 4.907, 23.864], [5.302, 6.414, 18.843], [1.454, 9.092, 17.928], [7.807, 3.414, 18.006], [0.819, 7.032, 14.302], [4.552, 8.719, 18.824], [5.641, 8.22, 16.931], [3.054, 0.973, 15.139], [7.759, 8.225, 14.929], [10.143, 8.422, 19.42], [0.367, 9.304, 18.664], [9.957, 8.182, 16.468], [6.155, 1.73, 17.369], [3.842, 5.648, 13.731], [10.287, 0.085, 18.679], [6.629, 6.112, 16.421], [7.535, 1.18, 15.772], [4.488, 2.749, 13.604], [8.214, 10.441, 12.518], [0.825, 8.415, 13.952], [9.22, 10.467, 15.736], [4.079, 3.504, 14.82], [3.002, 5.067, 12.799]]}, "structure_after_r2SCAN": {"cell_angstrom": [10.5, 10.5, 29.0], "elements": "O Si O Si O O O O O O Si O Si O O O O Si O Si O O O Si O O Si O O O O Si Si Si O O Si O Si O O O O O O O Si Si Si O Si O Si Si O Si O O O O Si O Si Si O O O O O O Si O O Hf O O Hf Hf Hf Hf O Hf O O Hf O Hf Hf Hf Hf O Hf O O O Hf O O Hf Hf O O O O O O O O O O O Hf Hf O O O O O Hf O Hf Hf O Hf Hf O O O Hf O O O O O O O Hf O O O O O O O O O O La La O O B O La B O O O O O B La B O", "tags": "01110011101001001010010001100110000011100011000111010000011110111111101121121222211212222111122112211222212212121121222121121112222112111112121111111111111111111111", "positions_angstrom": [[3.092, 1.121, 7.5], [3.104, 8.303, 14.978], [5.291, 5.917, 9.711], [5.805, 9.134, 10.669], [2.183, 6.984, 5.709], [3.866, 6.94, 7.75], [4.228, 8.924, 10.343], [0.047, 6.246, 10.431], [6.518, 2.25, 12.398], [9.058, 6.115, 8.418], [2.691, 9.443, 10.414], [5.565, 9.463, 7.342], [1.804, 0.98, 8.466], [9.321, 3.968, 10.086], [3.583, 2.873, 5.686], [0.832, 9.074, 6.348], [1.86, 2.042, 9.683], [8.568, 6.41, 6.908], [2.059, 10.004, 9.053], [7.041, 9.083, 7.904], [3.903, 4.361, 7.983], [8.805, 5.581, 15.015], [1.005, 6.893, 8.021], [4.42, 4.039, 6.469], [9.868, 6.897, 6.019], [6.347, 8.275, 11.914], [7.211, 1.012, 11.631], [9.535, 0.22, 5.34], [8.294, 2.97, 7.969], [2.588, 0.242, 11.462], [1.749, 8.123, 10.577], [8.001, 0.454, 5.872], [0.483, 0.132, 6.074], [3.167, 1.306, 5.895], [6.786, 10.088, 5.134], [8.024, 4.979, 6.285], [1.349, 6.823, 9.644], [7.732, 5.905, 10.673], [1.663, 3.975, 13.271], [7.524, 7.674, 7.15], [7.779, 2.079, 5.694], [0.487, 0.898, 7.521], [6.875, 8.814, 9.467], [0.181, 4.638, 13.397], [7.997, 10.326, 7.402], [5.934, 3.531, 6.676], [3.774, 6.914, 6.105], [8.14, 2.974, 9.578], [5.13, 3.088, 12.331], [2.535, 0.974, 17.972], [7.532, 3.424, 6.618], [5.591, 4.624, 11.97], [3.947, 5.738, 8.856], [5.308, 9.598, 5.745], [4.627, 8.132, 5.394], [0.841, 7.464, 6.497], [4.285, 0.281, 5.328], [8.184, 1.591, 10.428], [5.982, 0.217, 10.94], [3.622, 7.156, 13.978], [2.568, 1.883, 11.149], [4.343, 5.45, 5.641], [9.163, 5.58, 9.929], [6.338, 5.067, 10.593], [6.691, 3.673, 9.836], [4.078, 9.527, 15.394], [4.072, 2.499, 11.209], [2.617, 5.812, 9.77], [9.97, 9.167, 13.65], [1.712, 0.873, 5.263], [9.855, 5.955, 13.858], [1.653, 2.744, 12.195], [2.972, 3.669, 22.093], [5.946, 5.548, 18.414], [4.083, 2.74, 16.046], [8.172, 8.915, 24.048], [0.685, 7.717, 16.936], [9.469, 3.664, 23.676], [1.558, 8.917, 22.575], [4.221, 3.665, 23.677], [5.693, 10.665, 22.285], [8.234, 3.784, 19.922], [7.352, 1.947, 20.326], [8.221, 7.164, 22.09], [0.703, 1.89, 18.23], [8.172, 1.917, 24.047], [9.469, 7.164, 23.675], [9.47, 10.664, 23.676], [6.806, 1.914, 22.572], [8.077, 6.93, 16.244], [1.818, 9.026, 20.544], [3.145, 3.443, 19.921], [6.642, 10.405, 18.344], [8.221, 10.663, 22.09], [2.923, 8.917, 24.051], [7.993, 8.457, 13.006], [-0.622, 3.32, 18.914], [2.923, 5.421, 24.052], [1.557, 5.418, 22.576], [2.919, 7.424, 19.943], [7.525, 7.135, 18.3], [0.113, 5.415, 24.098], [2.923, 1.918, 24.05], [8.173, 5.416, 24.048], [0.444, 7.166, 22.287], [1.829, 3.647, 18.332], [8.223, 3.665, 22.089], [5.366, 8.914, 24.096], [1.716, 9.094, 14.416], [5.694, 3.664, 22.287], [9.555, 5.553, 20.139], [4.22, 10.664, 23.677], [2.977, 10.749, 19.882], [7.034, 8.801, 20.523], [5.365, 1.914, 24.098], [6.977, 5.485, 20.374], [0.444, 3.665, 22.288], [0.444, 10.667, 22.288], [6.807, 5.414, 22.572], [9.073, 6.795, 12.745], [1.556, 1.916, 22.576], [8.361, 7.213, 20.054], [0.334, 1.457, 16.346], [6.806, 8.915, 22.572], [7.851, 10.518, 19.851], [2.03, 5.322, 20.42], [4.588, 4.117, 18.785], [2.972, 10.666, 22.092], [4.22, 7.164, 23.676], [5.693, 7.164, 22.285], [2.972, 7.168, 22.092], [1.51, 6.961, 18.633], [4.276, 1.744, 19.999], [0.115, 8.915, 24.1], [2.194, 3.316, 14.669], [1.625, 1.866, 20.345], [0.538, 5.15, 18.847], [3.976, 4.982, 14.952], [2.64, 7.652, 16.38], [0.115, 1.914, 24.1], [-0.435, 6.082, 17.32], [5.365, 5.414, 24.098], [4.61, 6.841, 19.065], [0.742, 9.451, 18.024], [7.239, 3.942, 18.219], [0.452, 7.108, 14.521], [3.881, 9.168, 19.118], [5.265, 8.618, 17.397], [2.552, 1.076, 15.532], [7.394, 8.285, 14.847], [9.47, 8.846, 19.588], [-0.276, 9.714, 18.837], [9.365, 8.522, 16.472], [5.78, 2.134, 17.606], [3.457, 5.77, 13.98], [9.724, 0.523, 18.964], [6.069, 6.395, 16.586], [7.204, 1.392, 16.053], [4.391, 2.931, 13.732], [7.977, 10.541, 12.691], [0.499, 8.461, 14.095], [8.827, 10.803, 15.407], [3.784, 3.554, 14.896], [2.674, 5.223, 12.97]]}, "run_times": ["melt and quench of 2 cells with the learned potential PET-MAD, 64 runs (164 atoms): 2,577 to 6,967 s each on 4 vCPUs (AMD EPYC, Intel Xeon).", "r²SCAN relaxation, 128 runs (164 atoms): 108 to 1,309 s each on 16 vCPUs (AMD EPYC, Intel Xeon).", "HSE06 single point, 4 runs (164 atoms): 462 to 639 s each on 16 vCPUs (AMD EPYC)."]}